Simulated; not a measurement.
{"formula": "Ti3InO", "space_group": "Cmcm", "property": "phonon spectrum", "method": {"name": "harmonic phonons by finite displacements in r²SCAN", "program": "The DFT code for the forces and phonopy 4.13 for the interpolation, with our own scripts for the force constants and sums", "known_error": "In our tests on crystals that r²SCAN makes metals without moments, the entropy at 298 K was typically 2% from the measured one and at worst 13% too low (13 crystals), the highest optical frequency at Γ, without any longitudinal shift, typically 4% and at worst 14% (14), and the zone's boundary wasn't tested."}, "notes": ["The force constants are from frozen waves at 12 distinct wavevectors, on a superlattice that is at least 14 Å across.", "The electrons are smeared by 0.15 eV, which weakens any anomaly that comes from the Fermi surface.", "The sums over the modes are given whether or not the crystal survives to each temperature, and leave out anharmonicity, thermal expansion and the electrons' part.", "The k-points can move a metal's low modes far: in our tests a denser mesh raised one by half in one metal, and made a large imaginary one real in another.", "An instability that the Fermi surface causes between the calculated wavevectors could be missed, as could a weak one to a uniform strain.", "The Debye temperature is that of a Debye spectrum with the same mean frequency, and can lie far from the usual one, which rests on the sound waves.", "The dispersion's lines are in the reciprocal axes of the conventional cell, and run from Γ up to the wave that doubles the primitive cell. A point with * is interpolated, which is least sure for the lowest branches, and can make a real mode imaginary.", "Wavevectors q are in the reciprocal axes of the conventional cell. After ≡ comes the shortest equivalent one."], "values": {"has_imaginary_modes": false, "highest_frequency_cm-1": 554, "optical_frequencies_at_gamma_cm-1": [84, 104, 124, 127, 134, 146, 170, 187, 191, 198, 214, 214, 218, 224, 229, 239, 241, 262, 271, 294, 298, 359, 389, 510, 517, 550, 554], "frequencies_at_zone_boundary_cm-1": {"q = (0, 0, 1/2)": [53, 53, 61, 61, 107, 107, 127, 127, 165, 165, 180, 180, 203, 203, 213, 213, 220, 220, 262, 262, 263, 263, 292, 292, 376, 376, 513, 513, 552, 552], "q = (1, 0, 0) ≡ (0, 1, 0)": [72, 74, 87, 88, 106, 121, 123, 144, 150, 162, 196, 198, 215, 216, 219, 220, 224, 235, 249, 250, 250, 262, 297, 314, 358, 393, 502, 513, 545, 548], "q = (1, 0, 1/2) ≡ (0, 1, 1/2)": [83, 83, 83, 83, 116, 116, 130, 130, 181, 181, 183, 183, 206, 206, 215, 215, 224, 224, 252, 252, 263, 263, 302, 302, 379, 379, 509, 509, 546, 546], "q = (1/2, 1/2, 1/2)": [107, 107, 129, 129, 137, 137, 198, 198, 212, 212, 220, 220, 222, 222, 233, 233, 240, 240, 249, 249, 269, 269, 307, 307, 379, 379, 526, 526, 551, 551], "q = (1/2, 1/2, 0)": [114, 119, 121, 124, 131, 138, 185, 202, 214, 217, 219, 221, 224, 226, 227, 236, 239, 239, 247, 254, 263, 264, 299, 313, 370, 388, 524, 527, 548, 554]}, "dispersion_cm-1": {"(ζ, 0, 0)": {"ζ = 0": [0, 0, 0, 84, 104, 124, 127, 134, 146, 170, 187, 191, 198, 214, 214, 218, 224, 229, 239, 241, 262, 271, 294, 298, 359, 389, 510, 517, 550, 554], "ζ = 1/2*": [116, 121, 122, 123, 126, 137, 188, 208, 211, 217, 219, 222, 222, 222, 230, 231, 240, 243, 245, 254, 263, 268, 298, 313, 370, 388, 524, 528, 548, 553], "ζ = 1": [72, 74, 87, 88, 106, 121, 123, 144, 150, 162, 196, 198, 215, 216, 219, 220, 224, 235, 249, 250, 250, 262, 297, 314, 358, 393, 502, 513, 545, 548]}, "(0, ζ, 0)": {"ζ = 0": [0, 0, 0, 84, 104, 124, 127, 134, 146, 170, 187, 191, 198, 214, 214, 218, 224, 229, 239, 241, 262, 271, 294, 298, 359, 389, 510, 517, 550, 554], "ζ = 1/2*": [42, 53, 86, 87, 100, 106, 122, 142, 147, 175, 187, 198, 200, 214, 217, 221, 225, 233, 239, 243, 265, 269, 293, 307, 359, 391, 506, 515, 548, 551], "ζ = 1": [72, 74, 87, 88, 106, 121, 123, 144, 150, 162, 196, 198, 215, 216, 219, 220, 224, 235, 249, 250, 250, 262, 297, 314, 358, 393, 502, 513, 545, 548]}, "(0, 0, ζ)": {"ζ = 0": [0, 0, 0, 84, 104, 124, 127, 134, 146, 170, 187, 191, 198, 214, 214, 218, 224, 229, 239, 241, 262, 271, 294, 298, 359, 389, 510, 517, 550, 554], "ζ = 1/4*": [25, 33, 56, 78, 84, 125, 131, 138, 145, 173, 183, 192, 195, 203, 215, 215, 217, 227, 251, 253, 263, 269, 294, 295, 364, 386, 511, 516, 551, 553], "ζ = 1/2": [53, 53, 61, 61, 107, 107, 127, 127, 165, 165, 180, 180, 203, 203, 213, 213, 220, 220, 262, 262, 263, 263, 292, 292, 376, 376, 513, 513, 552, 552]}}, "density_of_states": {"bin_width_cm-1": 40, "percent_of_modes": [0, 2, 10, 10, 11, 25, 14, 7, 0, 7, 0, 0, 4, 10]}, "mean_frequency_cm-1": 254, "mean_frequency_by_element_cm-1": {"Ti": 230, "In": 138, "O": 442}, "debye_temperature_of_the_mean_frequency_K": 487, "widest_gap_cm-1": 108, "branch_groups": [{"branches": 22, "range_cm-1": [0, 278], "kinetic_energy_percent": {"Ti": 69, "In": 27}}, {"branches": 2, "range_cm-1": [286, 314], "kinetic_energy_percent": {"Ti": 96}}, {"branches": 2, "range_cm-1": [358, 394], "kinetic_energy_percent": {"O": 84, "Ti": 16}}, {"branches": 2, "range_cm-1": [502, 532], "kinetic_energy_percent": {"O": 85, "Ti": 15}}, {"branches": 2, "range_cm-1": [545, 554], "kinetic_energy_percent": {"O": 88, "Ti": 12}}], "zero_point_energy_meV_per_atom": 47.2, "vibrational_free_energy_meV_per_atom": {"50 K": 47, "100 K": 45, "200 K": 33, "298 K": 12, "600 K": -94, "1000 K": -292}, "vibrational_entropy_J_per_K_mol_atoms": {"50 K": 1.4, "100 K": 6.3, "200 K": 16.8, "298 K": 25.0, "600 K": 41.1, "1000 K": 53.5}, "isochoric_heat_capacity_J_per_K_mol_atoms": {"50 K": 3.7, "100 K": 11.1, "200 K": 18.8, "298 K": 21.6, "600 K": 24.0, "1000 K": 24.6}, "isochoric_specific_heat_at_298_K_J_per_g_K": 0.394, "mean_on_site_force_constant_N_per_m": {"Ti": 166, "In": 151, "O": 199}, "rms_displacement_along_one_axis_at_298_K_Å": {"Ti": 0.07, "In": 0.073, "O": 0.074}, "rms_displacement_along_one_axis_at_0_K_Å": {"Ti": 0.042, "In": 0.035, "O": 0.053}, "rms_displacement_by_axis_at_298_K_Å": {"Ti": {"a": 0.068, "b": 0.071, "c": 0.071}, "In": {"a": 0.077, "b": 0.069, "c": 0.072}, "O": {"a": 0.067, "b": 0.074, "c": 0.08}}}, "structure": {"cell": {"a": 3.055, "b": 11.085, "c": 8.784}, "sites": [["Ti", "4c", 0, 0.0227, 0.25], ["Ti", "8f", 0, 0.3786, 0.0228], ["In", "4c", 0, 0.749, 0.25], ["O", "4a", 0, 0, 0]], "relaxed_in": "r²SCAN", "starting_structure": "a calculated one from the Open Quantum Materials Database"}, "ground_state": {"method": "r²SCAN", "program": "dft", "energy_above_hull_meV_per_atom": 26, "magnetic_order": "none"}, "notes_on_the_results": {"notes": ["The zone's boundary is listed only where a wave doubles the cell. The softest mode there has 49% of its kinetic energy on Ti and 46% on In, and moves the atoms mostly along b."]}, "run_times": {"this_property": ["r²SCAN single point, 88 runs: from 17 s (10 atoms, 768 k-points) to 16 min (60 atoms, 128 k-points) on 16 vCPUs, summing to 6.6 h.", "phonopy, phonon spectrum and thermal properties from given force constants (10 atoms): 2 s on 4 vCPUs (AMD EPYC).", "phonopy, phonon density of states from given force constants (10 atoms): 1 s on 4 vCPUs (AMD EPYC).", "phonopy, phonon dispersion from given force constants (10 atoms): 1 s on 4 vCPUs (AMD EPYC).", "Together these used 105 vCPU-hours."]}}